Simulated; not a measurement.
{"formula": "Rh7Zn", "space_group": "Fm-3m", "property": "orbital make-up of the electronic states", "method": {"name": "r²SCAN, with Löwdin's projections of the states", "program": "our DFT code", "known_error": "In our tests on 61 crystals, our DFT code and VASP agreed within 0.05 eV on a centre and 1 point on a share nine times in ten, but another choice of orbitals often changes a share by 10 to 60% of itself, and typically moves a centre by 0.1 eV, or by 0.3 for an early metal's d and 0.7 for a metal's p."}, "notes": ["Our DFT code projects the states on free atoms' orbitals, made orthogonal by Löwdin's method, and our own script averages over energy, so counts and shares are approximate.", "A shell's centre is the mean energy of the middle 80% of its filled states, over all its element's atoms, and its marks are the means around their 10% and 90% points. Its count includes its share of the bonds, so a formally empty shell has one too.", "In our tests against measurement (in arXiv:1505.05245 and arXiv:2007.11150), r²SCAN put the d states of Zn and Cd 1.6 to 3.2 eV too high.", "Energies are from the Fermi level, and states are counted down to −12 eV, or −17 for Zn 3d. A shell may have gaps between its marks, so its centre is a mean and needn't be a level. Weight in a distant band can pull a mark far out, and the centre too.", "Densities of states are of both spins, and are converged to about 5%, except beside narrow peaks and in dips. Those at the Fermi level are averaged over about 0.1 eV, so beside a steep edge they take in its tail.", "The rest of the states lies in shells that aren't named, such as most elements' outer s, or in no orbital, as between the atoms. Most metals' empty p shells aren't projected on, so their neighbours' counts and shares take in part of that weight."], "structure": {"cell": {"a": 7.59}, "sites": [["Rh", "4a", 0, 0, 0], ["Rh", "24d", 0, 0.25, 0.25], ["Zn", "4b", 0.5, 0.5, 0.5]], "relaxed_in": "r²SCAN", "starting_structure": "a calculated one from the Alexandria database"}, "values": {"filled_shells": {"Rh 4d": {"electrons_per_atom": 8.2, "centre_eV": -2.85, "lower_mark_eV": -5.3, "upper_mark_eV": -0.6}, "Zn 3d": {"electrons_per_atom": 10.0, "centre_eV": -6.97, "lower_mark_eV": -7.1, "upper_mark_eV": -5.9}}, "states_at_the_fermi_level_per_eV_per_atom": 1.02, "mean_states_per_eV_per_atom_in_ranges_from_the_fermi_level": {"−1.5 to 0 eV": 1.42, "−0.3 to 0 eV": 1.13, "0 to 0.3 eV": 0.94, "0 to 1.5 eV": 0.86}, "shares_at_the_fermi_level_percent": {"Rh 4d": 92, "the rest": 8}, "states_at_the_fermi_level_per_eV_per_atom_of_its_element": {"Rh 4d": 1.08, "Zn 3d": 0.016}}, "ground_state": {"method": "r²SCAN", "program": "our DFT code", "energy_above_hull_meV_per_atom": 15, "magnetic_order": "none"}, "notes_on_the_results": {"notes": ["Within 1.5 eV of the Fermi level the density of states, per eV and atom and averaged over about 0.1 eV, is highest (1.84) at −0.90 eV. Within 1.5 eV of the Fermi level it is lowest (0.29) at the upper end of that range."]}, "run_times": {"this_property": ["Our DFT code, r²SCAN single point with density of states (8 atoms, 8×8×8 k-mesh, 15×15×15 k-mesh for the density of states): 24 s on 4 vCPUs (AMD EPYC)."]}}